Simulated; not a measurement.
{"formula": "Y6SnGe2Se3", "space_group": "C2/m", "property": "Bader charges", "method": {"name": "r²SCAN+rVV10, with Bader's analysis of the density", "program": "our DFT code", "known_error": "In our tests on over 100 crystals, our DFT code's and VASP's mean charges of an element differed by 0.01 e in the median, and by about 0.3 e at most, in perchlorates, where our DFT code's match a calculation with all the electrons."}, "notes": ["A Bader charge is not an oxidation state: in a salt it's usually smaller, and in an alloy it also counts how the atoms share the space.", "Our own script averages the atoms' charges, and gives any maximum of the density on a bond between two like atoms of a non-metal or metalloid to those atoms.", "Electrons between the atoms, as in an electride, count as an atom's unless the density has a maximum there.", "The values leave out spin–orbit coupling."], "values": {"mean_charges_e": {"Y": 1.74, "Sn": -1.84, "Ge": -2.07, "Se": -1.48}, "mean_basin_volumes_Å3": {"Y": 16.3, "Sn": 39.0, "Ge": 34.8, "Se": 33.4}}, "structure": {"cell": {"a": 18.194, "b": 4.141, "c": 8.372, "beta": 103.53}, "sites": [["Y", "4i", 0.1692, 0, 0.0967], ["Y", "4i", 0.1712, 0, 0.5755], ["Y", "4i", 0.496, 0, 0.742], ["Sn", "2a", 0, 0, 0], ["Ge", "4i", 0.3331, 0, 0.6654], ["Se", "2c", 0, 0, 0.5], ["Se", "4i", 0.3339, 0, 0.1676]], "relaxed_in": "r²SCAN+rVV10", "starting_structure": "a calculated one from the Alexandria database"}, "ground_state": {"method": "r²SCAN+rVV10", "program": "our DFT code", "energy_above_hull_meV_per_atom": 46, "magnetic_order": "none"}, "run_times": {"this_property": ["Our DFT code, r²SCAN+rVV10 single point with Bader charges (12 atoms, 288 k-points): 21 s on 16 vCPUs (AMD EPYC)."]}}